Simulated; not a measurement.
{"formula": "CrTiNbO6", "space_group": "P4_2nm", "property": "magnetic ordering temperature, exchange couplings and magnons", "method": {"name": "r²SCAN+U (U = 1 eV on Cr and 1.4 eV on Ti) fit to collinear orders' energies, with a classical Monte Carlo", "program": "The DFT code and UppASD 6.0.2", "known_error": "On oxides and fluorides with a U it was mostly too low, and came within a quarter of the measured ordering temperature for 7 of 9 in our first test but only 1 of 11 in a second, where it gave 0.1 to 2 times the measured one, and it was far too high for a ferromagnetic iodide."}, "notes": ["These values belong to the calculated collinear order, which may well not be the real one, and another order would have others.", "The couplings are from the energies of collinear orders, with the relaxed crystal held. 14 runs were made, in cells of up to 36 atoms. The k-meshes have 24 to 75 points.", "The model leaves out anisotropy, which can hold a collinear order against a small gain.", "The Curie–Weiss temperature is much rougher than an ordering temperature, and can have the wrong sign where couplings compete.", "A coupling's neighbours are the number of such pairs that an atom of its first site has, on average.", "With the same couplings, quantum spins S would have mean-field and Curie–Weiss temperatures (S + 1)/S times as large as these classical ones.", "With a U the couplings and magnons may still be too strong. Classical spins order too low, which can hide that in the temperature.", "The remaining notes are on the crystal's structure and ground state.", "In our tests on oxides, the gap in r²SCAN with a U missed measured ones by 0.5 eV on average, and was about as often too wide as too narrow.", "r²SCAN+U can choose the wrong magnetic order, or give one to a crystal that really has none."], "caution": "Some of these results are doubtful; see the notes after them.", "values": {"neel_temperature_K": null, "mean_field_temperature_K": null, "curie_weiss_temperature_K": -18, "model_keeps_the_order": false, "magnon_bandwidth_meV": null, "mean_spins_with_what_they_induce_μB": {"Cr": 3.0}, "chief_couplings": [{"pair": "Cr–Cr", "distance_Å": 4.63, "neighbours": 4, "spins": "half opposed", "J_meV": 0.3}, {"pair": "Cr–Cr", "distance_Å": 5.56, "neighbours": 8, "spins": "half opposed", "J_meV": -0.32}, {"pair": "Cr–Cr", "distance_Å": 6.55, "neighbours": 2, "spins": "opposed", "J_meV": -1.58}, {"pair": "Cr–Cr", "distance_Å": 9.0, "neighbours": 2, "spins": "parallel", "J_meV": -0.02}]}, "structure": {"cell": {"a": 4.634, "c": 8.995}, "sites": [["Cr", "2a", 0, 0, 0], ["Ti", "2a", 0, 0, 0.3311], ["Nb", "2a", 0, 0, 0.667], ["O", "4c", 0.1943, 0.1943, 0.1685], ["O", "4c", 0.1951, 0.1951, 0.499], ["O", "4c", 0.1984, 0.1984, 0.8318]], "relaxed_in": "r²SCAN+U (U = 1 eV on Cr and 1.4 eV on Ti)", "starting_structure": "a calculated one from the Materials Project"}, "ground_state": {"method": "r²SCAN+U", "program": "dft", "energy_above_hull_meV_per_atom": 7, "magnetic_order": "antiferromagnetic"}, "notes_on_the_results": {"notes": ["They are fitted to E = −Σ J e·e over pairs of unit vectors, so a positive J favours parallel spins. There are 5 couplings, out to 9.0 Å, which take in those of longer bonds. The fit has no separate term for 3 bonds within that reach. The fit misses the energies by 0.00 meV per spin, where those energies span 3.9 meV per spin.", "All of one atom's couplings add up to: Cr +3.13 meV. In such a sum each counts as positive where it favours this order. In the model, parallel spins lie 3.8 meV per spin above this order, with the structure held.", "Cooled in UppASD, the model ends in a spiral or canted state, 0.15 meV per spin below this order. That gain is 8.8% of the cooled state's energy. In that state the Cr–Cr pairs at 5.56 Å that are parallel in this order have a mean cosine of −0.23, and the Cr–Cr pairs at 5.56 Å that are opposed in this order have a mean cosine of −0.23.", "In a classical Monte Carlo (UppASD) the cooled state orders at 3.1 K, against 13 K in mean field. Since that state isn't the collinear order that was calculated, neither of its temperatures is given as a value."]}, "run_times": {"this_property": ["r²SCAN+U single point, 5 runs (36 atoms, spin-polarised): from 21 s to 31 s (both of those: 24 k-points) on 16 vCPUs (AMD EPYC), summing to 2.2 min.", "r²SCAN+U single point, 9 runs (spin-polarised): from 22 s (18 atoms, 75 k-points) to 56 s (36 atoms, 32 k-points) on 4 vCPUs (AMD EPYC), summing to 6.0 min.", "UppASD, classical Heisenberg Monte Carlo temperature scan with the model's ground state (4 spins and 32 couplings per cell, supercells of some thousands of spins): 46 s on 16 vCPUs (AMD EPYC).", "Together these used 72 vCPU-minutes."]}}